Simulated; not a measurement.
{"formula": "Rb2GaB5O10·4H2O", "space_group": "C222_1", "property": "refractive index and optical absorption", "method": {"name": "r²SCAN by independent particles, moved to HSE06's gap, without excitons, local fields, phonons or spin–orbit coupling", "program": "dft", "known_error": "In our tests on 54 crystals with direct gaps over 1.2 eV, it missed the refractive index measured below the gap by 3% on average, while Abbe numbers were about a quarter too high, and absorption near the edge was often only half the measured."}, "notes": ["The onsets share the error of HSE06's gap. In our tests on 19 crystals other than halides to which it gave over 6 eV, HSE06 missed the measured gap, mostly an edge of absorption, by 0.65 eV on average, and was usually too narrow.", "The remaining notes are on the crystal's structure and ground state.", "The gap in r²SCAN is typically 20 to 30% too narrow, by our tests."], "values": {"refractive_index_at_long_wavelengths": 1.49, "electronic_permittivity": 2.23, "refractive_index_at_589_nm": 1.5, "refractive_index_at_589_nm_by_polarisation": {"along a": 1.49, "along b": 1.5, "along c": 1.52}, "birefringence_at_long_wavelengths": 0.026, "birefringence_at_589_nm": 0.027, "abbe_number": 78, "onset_of_direct_absorption_at_1_per_μm_eV": 7.34, "onset_above_band_gap_eV": 0.47, "onset_of_direct_absorption_at_10_per_μm_eV": 8.21, "direct_absorption_at_589_nm_per_μm": 0, "efficiency_of_an_ideal_solar_cell_0.5_μm_thick_by_direct_absorption_percent": 0.0}, "structure": {"cell": {"a": 9.388, "b": 10.6, "c": 13.898}, "sites": [["Rb", "8c", 0.1487, 0.2364, 0.3444], ["Ga", "4a", 0.6292, 0, 0], ["H", "8c", 0.0653, 0.5009, 0.2162], ["H", "8c", 0.1185, 0.0177, 0.2062], ["H", "8c", 0.1607, 0.066, 0.1067], ["H", "8c", 0.1743, 0.4309, 0.4956], ["B", "4b", 0, 0.7973, 0.25], ["B", "8c", 0.0234, 0.2819, 0.5818], ["B", "8c", 0.1743, 0.1097, 0.6318], ["O", "4a", 0.2571, 0, 0], ["O", "4b", 0, 0.4458, 0.25], ["O", "8c", 0.0077, 0.3641, 0.9901], ["O", "8c", 0.0425, 0.2821, 0.8313], ["O", "8c", 0.1214, 0.121, 0.7232], ["O", "8c", 0.1149, 0.0934, 0.1658], ["O", "8c", 0.1302, 0.1942, 0.5611], ["O", "8c", 0.2311, 0.4827, 0.1112]], "relaxed_in": "r²SCAN", "starting_structure": "a calculated one from the Materials Project"}, "ground_state": {"method": "r²SCAN", "program": "dft", "energy_above_hull_meV_per_atom": 13, "magnetic_order": "none"}, "notes_on_the_results": {"notes": ["Every transition is moved up by 1.16 eV, which makes the least direct gap 6.88 eV, as in HSE06. That is also its band gap.", "The transition across r²SCAN's least direct gap, at Γ, is weak: its Kane energy 2|p|²/m is 0.02 eV, as a mean over polarisations (0.00 along a, 0.00 along b and 0.06 along c). The first transition at that point whose mean Kane energy is 1 eV or more lies 0.47 eV higher.", "Direct absorption that is under 1 per μm, but can still matter in a thick piece, begins at the least direct gap of 6.88 eV.", "The polarisations' onsets lie close together: their spread, from where one reaches 1 per μm to where all do, is 0.04 eV.", "Up to 14 eV, the mean ε₂, smoothed by 0.1 eV, has peaks of 1.5 at 9.3 eV, 2.0 at 10.3 eV and 1.6 at 12.1 eV."]}, "run_times": {"this_property": ["HSE06 single point with band energies (60 atoms, 8 k-points, bands at 3 k-points): 40 s on 16 vCPUs (AMD EPYC).", "r²SCAN single point with independent-particle optics (60 atoms, 32 k-points, 306 bands, k·p interpolation between the k-points): 79 s on 16 vCPUs (AMD EPYC).", "r²SCAN single point with independent-particle optics (60 atoms, 32 k-points, 1 k-point for the optics, 112 empty bands): 39 s on 16 vCPUs (AMD EPYC).", "Together these used 42 vCPU-minutes."]}}